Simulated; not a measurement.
{"formula": "Co2VAl", "space_group": "Fm-3m", "property": "vacancy", "of": {"defect": "Co vacancy", "charge": 0}, "method": {"name": "r²SCAN supercell, relaxed in a fixed cell", "program": "dft", "known_error": "In 25 pure metals the vacancy's energy was 0.3 eV from the measured one on average and up to 1.1 eV off; no alloy or metallic compound was checked, and of magnetic compounds only two oxides, whose O vacancies were 0.3 and 0.9 eV too high."}, "notes": ["It is in a ferromagnetic supercell of 64 atoms that repeats every 9.9 Å.", "In the compound the chemical potential of Co is at most its element's, and wherever it is lower, the vacancy costs less by as much.", "The remaining notes are on the crystal's structure and ground state.", "r²SCAN can give a metal moments that are too large, or that the real one lacks, and can choose the wrong order."], "values": {"formation_energy_with_its_atom_put_in_its_element_eV": 1.99, "the_same_with_no_atom_moved_eV": 2.19, "element_as": "ferromagnetic fcc Co (space group Fm-3m, lower in r²SCAN than its usual form)", "change_of_net_moment_muB": -3.0}, "structure": {"cell": {"a": 5.72}, "sites": [["Co", "8c", 0.25, 0.25, 0.25], ["V", "4a", 0, 0, 0], ["Al", "4b", 0.5, 0.5, 0.5]], "relaxed_in": "r²SCAN", "starting_structure": "a calculated one from the Materials Project"}, "ground_state": {"method": "r²SCAN", "program": "dft", "energy_above_hull_meV_per_atom": 0, "magnetic_order": "ferromagnetic"}, "notes_on_the_results": {"notes": ["Relaxing moves the nearest atoms: 4 V by 0.06 Å inwards; 4 Al by 0.06 Å inwards; 6 Co by 0.02 Å outwards.", "A learned potential (PET-OMat) gave DFT its first guess, and found no other low minimum by pushing the atoms around this vacancy."]}, "run_times": {"this_property": ["The learned potential PET-OMat, relaxations of a supercell with a vacancy (63 atoms, 1 defect position): 20 s on 16 vCPUs (Intel Xeon).", "r²SCAN relaxation in a fixed cell, 2 runs (3×3×3 k-mesh, spin-polarised): 32 s (64 atoms, 4 steps) and 33 s (63 atoms, 5 steps) on 16 vCPUs (AMD EPYC).", "r²SCAN single point, 2 runs (4 atoms, spin-polarised): 3 s (432 k-points) and 16 s (3,456 k-points) on 4 vCPUs (Intel Xeon).", "r²SCAN single point (63 atoms, 3×3×3 k-mesh, spin-polarised): 31 s on 16 vCPUs (AMD EPYC).", "r²SCAN single point (63 atoms, 6×6×6 k-mesh, spin-polarised): 70 s on 16 vCPUs (AMD EPYC).", "Together these used 51 vCPU-minutes.", "Its runs, timed or not, include those on the perfect crystal, but not any shared ones behind its element's energy."]}}